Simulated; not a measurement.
{"material": "amorphous SiO₂/largely crystalline HfO₂ with an oxide layer of 50% Dy and 50% La", "family": "dipole layers between amorphous silica and largely crystalline hafnia", "design": {"dopant": "La", "codopant": "Dy", "share": 50}, "added_cations_1e14_per_cm2": {"Dy": 3.63, "La": 3.63}, "method": "Learned potentials made this structure. NEP89 quenched the two films, and PET-MAD relaxed them, and then, with every mass set to 25 u, melted the middle of the stack at 5000 K, held it at 3200 K for 4.5 ps, cooled it to 1400 K in 9 ps and then to 100 K, and relaxed it. r²SCAN in our DFT code at 500 eV (PAW, Γ point, dipole correction) then relaxed it for up to 12 steps, towards 0.12 eV/Å. Atoms tagged 0 stayed where the potentials put them, and those tagged 2 moved as one body. The undoped stacks' and crystalline oxides' values were calculated beforehand in our DFT code, with the same PAW files. A threshold shift is the vacuum step of a blank, which is the same stack with a layer of HfO₂, less this stack's. The learned potential is poor for open 4f shells, so it melted Y in place of Dy, and only the DFT relaxation tells the two apart. There Dy is trivalent, with its 4f electrons held in the core, so their levels are left out of the gap.", "check_against_measurements": "This method missed its check: for six elements, differences between mean shifts were 0.32 V off, where 0.25 was allowed and predicting no change gives 0.44. That supports a large change's direction, and not its size. The other quantities are unchecked. Measured with Dy alone, in other stacks: about −0.25 V from a 1 nm cap, of which an unknown share reached the interface (Van Elshocht et al., Journal of Vacuum Science and Technology B 27, 209, 2009).", "limits": "There is no silicon channel, gate metal or fixed charge, and the layer was put at the interface by hand. The potentials have no explicit long-range electrostatics. PET-MAD's energies favour large dipoles more than r²SCAN's do, so it probably exaggerates differences between layers. The slab's free faces can set its gap. The melt's height is fixed by an assumed volume for each oxide, which the added thickness mostly repeats.", "note": "This is one small glass. Its step scatters from glass to glass by 0.6 to 1.2 V, depending on the layer, so only the mean of many is a prediction. A state's shares are as our DFT code divides it among the atoms, and another division would give other shares.", "caution": "Some of these results are doubtful; see the notes after them.", "zero_of_the_shifts": "The blank only adds HfO₂ to HfO₂, which should shift nothing, yet its vacuum step lies 0.26 ± 0.05 V from that of the stack with no layer, for an unknown cause. So the zero of these shifts is unsure by about that much, and those from the blank were mostly more negative than the measured ones.", "threshold_shift_of_all_cells_V": {"mean": -0.479, "standard_error": 0.073, "cells": 128, "mean_from_the_stack_with_no_layer": -0.215}, "r2SCAN": {"vacuum_step_hafnia_less_silica_eV": -1.103, "slab_gap_eV": 4.094, "highest_filled_state_shares": {"O": 0.95, "Si": 0.03, "Hf": 0.01, "La": 0.0, "Dy": 0.01}, "lowest_empty_state_shares": {"O": 0.4, "Si": 0.0, "Hf": 0.59, "La": 0.01, "Dy": 0.0}, "threshold_shift_V": 0.134, "largest_force_left_eV_per_angstrom": 0.193, "dopants": {"Dy": {"effective_coordination_number": 5.59, "oxygen_bond_angstrom": 2.272, "share_of_its_oxygens_on_Si": 0.35, "share_of_its_oxygens_on_Hf": 0.65}, "La": {"effective_coordination_number": 5.52, "oxygen_bond_angstrom": 2.446, "share_of_its_oxygens_on_Si": 0.35, "share_of_its_oxygens_on_Hf": 0.65}}, "Si_O_Si_bridges": 41, "oxygens_on_one_Si": 13, "O_O_bonds": 0}, "structure_from_the_learned_potentials": {"cell_angstrom": [10.5, 10.5, 30.0], "elements": "O O O Si O O Si O O Si Si Si O O Si Si O Si O Si O Si Si Si O O Si O Si O O O Si Si O O Si O O Si O O Si O O O O O O O O O O Si O Si Si O O Si O O O O O O O O Si O O O O Hf Hf O O O O O O O O Hf Hf O O Hf O O O Hf O O O O Hf Hf O O O O Hf O Hf O O O Hf O Hf Hf O O O O O Hf Hf Hf O O O Hf Hf O O Hf O Hf O O O Hf O Hf O O O O Hf O Hf O O O La O O O Dy O Dy La Dy O O O Dy O La La O O", "tags": "01101111001111000100001000001101110101111011110100001100111001111000101021211221222121121211111111222211122221221211122112212211122222112112221111111111111111111111", "positions_angstrom": [[9.99, 1.163, 5.69], [7.125, 1.375, 11.203], [1.728, 9.411, 14.292], [6.334, 0.602, 7.48], [10.332, 8.428, 9.653], [6.38, 6.356, 13.124], [5.381, 10.134, 15.806], [0.152, 9.126, 12.176], [8.33, 4.993, 8.182], [7.31, 4.896, 9.446], [0.518, 1.769, 9.529], [4.693, 8.718, 10.297], [8.374, 9.537, 10.962], [0.258, 2.986, 10.595], [10.016, 8.405, 8.07], [2.273, 7.023, 7.3], [2.165, 5.665, 6.402], [5.647, 6.123, 11.682], [5.89, 4.426, 8.766], [10.462, 2.546, 6.479], [2.137, 4.033, 8.471], [7.879, 7.685, 6.256], [3.501, 3.748, 11.706], [8.198, 4.75, 6.566], [9.816, 9.944, 7.57], [5.176, 10.099, 6.928], [4.969, 8.501, 7.15], [7.59, 0.715, 6.461], [7.848, 2.276, 12.315], [6.809, 6.026, 10.499], [8.616, 7.689, 7.694], [4.838, 4.7, 11.845], [9.91, 4.384, 10.729], [9.97, 9.54, 10.778], [2.608, 6.528, 8.825], [8.308, 3.922, 10.384], [9.007, 10.452, 6.245], [9.789, 5.083, 12.141], [2.548, 4.823, 10.888], [7.124, 10.404, 10.468], [2.048, 0.827, 12.118], [3.49, 7.952, 6.705], [2.571, 8.896, 15.635], [5.859, 1.166, 15.908], [10.246, 0.512, 10.184], [9.693, 9.747, 14.65], [8.546, 9.016, 5.493], [9.304, 1.916, 12.743], [6.987, 0.029, 8.845], [0.841, 7.789, 7.349], [8.214, 6.169, 5.723], [1.482, 3.083, 6.118], [4.606, 7.338, 11.208], [0.236, 8.874, 13.79], [6.249, 7.796, 6.412], [5.566, 3.624, 7.367], [1.864, 5.237, 9.508], [3.742, 9.968, 16.059], [2.067, 1.322, 9.471], [2.477, 4.132, 6.886], [10.492, 2.224, 8.062], [7.003, 3.193, 13.276], [5.911, 9.517, 10.978], [3.546, 9.905, 10.4], [3.253, 7.473, 15.17], [5.664, 2.043, 7.68], [4.088, 3.887, 6.739], [4.992, 8.235, 8.739], [2.941, 0.913, 10.798], [6.736, 4.058, 6.319], [0.248, 5.388, 9.712], [9.41, 3.754, 6.136], [3.576, 0.386, 22.493], [9.154, 0.314, 20.314], [2.164, 5.643, 22.978], [7.98, 7.751, 18.647], [2.708, 9.127, 20.745], [8.785, 2.144, 24.458], [8.787, 9.14, 24.459], [2.383, 2.129, 20.819], [1.049, 0.394, 22.693], [6.3, 3.895, 22.693], [0.727, 9.144, 24.505], [6.593, 9.298, 18.935], [10.081, 0.393, 24.085], [10.125, 2.118, 20.306], [10.48, 7.34, 18.595], [2.165, 9.143, 22.979], [1.584, 5.237, 16.728], [8.786, 5.645, 24.46], [7.716, 3.689, 18.864], [9.05, 3.882, 20.35], [7.614, 2.129, 20.874], [7.765, 0.548, 18.791], [7.74, 5.703, 20.791], [5.356, 7.977, 19.68], [3.746, 7.202, 20.41], [3.753, 4.732, 17.061], [8.828, 7.388, 22.501], [3.535, 9.141, 24.451], [8.829, 0.388, 22.502], [0.726, 2.144, 24.506], [1.299, 9.066, 18.936], [4.792, 5.429, 20.058], [1.14, 5.666, 18.987], [6.301, 0.396, 22.693], [3.575, 3.89, 22.495], [1.047, 3.893, 22.69], [4.828, 7.393, 24.08], [10.236, 5.629, 20.494], [7.416, 9.144, 22.986], [2.163, 2.144, 22.978], [7.727, 9.204, 20.8], [5.974, 2.143, 24.506], [4.975, 6.247, 17.063], [10.321, 4.093, 18.498], [10.345, 0.003, 18.575], [4.828, 0.392, 24.079], [10.081, 3.892, 24.084], [10.189, 3.99, 16.417], [2.449, 0.31, 18.798], [1.05, 7.392, 22.692], [6.302, 7.395, 22.695], [3.618, 3.865, 20.436], [4.828, 3.893, 24.079], [5.975, 5.643, 24.507], [10.365, 9.053, 20.584], [6.443, 2.115, 19.158], [1.447, 8.838, 16.833], [7.415, 2.144, 22.985], [3.533, 2.141, 24.449], [3.535, 5.644, 24.45], [0.728, 5.642, 24.505], [10.08, 7.392, 24.084], [5.301, 3.491, 17.763], [9.138, 7.41, 20.35], [3.577, 7.389, 22.494], [4.92, 2.364, 20.458], [4.21, 4.262, 15.257], [8.826, 3.892, 22.502], [7.416, 5.644, 22.987], [5.975, 9.145, 24.506], [3.632, 0.542, 20.369], [7.88, 6.956, 15.545], [5.24, 0.287, 19.208], [2.526, 7.238, 18.853], [9.248, 8.495, 16.508], [8.235, 4.119, 15.813], [5.713, 9.324, 14.464], [2.567, 3.941, 18.715], [5.704, 7.318, 15.099], [6.213, 9.196, 16.936], [8.659, 5.576, 13.936], [0.901, 1.849, 13.688], [1.004, 1.947, 18.578], [0.044, 7.283, 14.178], [2.618, 3.554, 13.057], [3.88, 2.296, 11.015], [6.19, 3.168, 15.411], [2.332, 5.574, 20.844], [6.608, 5.759, 18.61], [1.972, 5.663, 14.178], [0.471, 2.243, 16.4], [0.137, 4.394, 14.53]]}, "structure_after_r2SCAN": {"cell_angstrom": [10.5, 10.5, 30.0], "elements": "O O O Si O O Si O O Si Si Si O O Si Si O Si O Si O Si Si Si O O Si O Si O O O Si Si O O Si O O Si O O Si O O O O O O O O O O Si O Si Si O O Si O O O O O O O O Si O O O O Hf Hf O O O O O O O O Hf Hf O O Hf O O O Hf O O O O Hf Hf O O O O Hf O Hf O O O Hf O Hf Hf O O O O O Hf Hf Hf O O O Hf Hf O O Hf O Hf O O O Hf O Hf O O O O Hf O Hf O O O La O O O Dy O Dy La Dy O O O Dy O La La O O", "tags": "01101111001111000100001000001101110101111011110100001100111001111000101021211221222121121211111111222211122221221211122112212211122222112112221111111111111111111111", "positions_angstrom": [[9.99, 1.163, 5.69], [7.07, 1.517, 11.06], [2.333, 9.498, 13.896], [6.334, 0.602, 7.48], [10.265, 8.42, 9.645], [6.459, 6.39, 12.98], [5.817, 10.289, 15.541], [0.435, 9.158, 11.963], [8.33, 4.993, 8.182], [7.31, 4.896, 9.446], [0.62, 1.787, 9.474], [4.751, 8.776, 10.281], [8.457, 9.719, 11.041], [0.365, 3.037, 10.508], [10.016, 8.405, 8.07], [2.273, 7.023, 7.3], [2.165, 5.665, 6.402], [5.652, 6.164, 11.6], [5.89, 4.426, 8.766], [10.462, 2.546, 6.479], [2.137, 4.033, 8.471], [7.879, 7.685, 6.256], [3.506, 3.788, 11.64], [8.198, 4.75, 6.566], [9.816, 9.944, 7.57], [5.176, 10.099, 6.928], [4.969, 8.501, 7.15], [7.59, 0.715, 6.461], [7.891, 2.666, 11.867], [6.856, 6.05, 10.452], [8.616, 7.689, 7.694], [4.831, 4.761, 11.726], [10.011, 4.41, 10.642], [10.03, 9.604, 10.724], [2.608, 6.528, 8.825], [8.306, 3.842, 10.41], [9.007, 10.452, 6.245], [9.864, 5.216, 11.967], [2.496, 4.87, 10.884], [7.16, 10.49, 10.478], [2.025, 0.919, 11.962], [3.49, 7.952, 6.705], [3.033, 8.949, 15.287], [6.228, 1.301, 15.939], [10.326, 0.542, 10.082], [10.354, 10.169, 14.351], [8.546, 9.016, 5.493], [9.275, 2.21, 12.439], [6.987, 0.029, 8.845], [0.841, 7.789, 7.349], [8.214, 6.169, 5.723], [1.482, 3.083, 6.118], [4.628, 7.385, 11.171], [0.776, 9.107, 13.544], [6.249, 7.796, 6.412], [5.566, 3.624, 7.367], [1.859, 5.251, 9.475], [4.209, 9.968, 15.813], [2.163, 1.354, 9.344], [2.477, 4.132, 6.886], [10.492, 2.224, 8.062], [7.123, 3.57, 12.948], [6.002, 9.511, 10.969], [3.644, 9.988, 10.352], [3.656, 7.493, 14.882], [5.664, 2.043, 7.68], [4.088, 3.887, 6.739], [4.992, 8.235, 8.739], [2.996, 0.978, 10.714], [6.736, 4.058, 6.319], [0.232, 5.404, 9.558], [9.41, 3.754, 6.136], [4.012, 0.37, 21.977], [9.586, 0.329, 19.82], [2.599, 5.627, 22.462], [8.445, 7.745, 18.15], [3.135, 9.105, 20.206], [9.22, 2.128, 23.941], [9.222, 9.124, 23.942], [2.82, 2.134, 20.314], [1.484, 0.378, 22.176], [6.735, 3.879, 22.177], [1.162, 9.128, 23.988], [7.051, 9.266, 18.502], [10.516, 0.377, 23.569], [10.557, 2.118, 19.863], [10.935, 7.387, 18.176], [2.6, 9.127, 22.462], [1.787, 5.335, 16.399], [9.221, 5.629, 23.944], [8.211, 3.604, 18.272], [9.44, 3.879, 19.868], [8.012, 2.126, 20.33], [8.217, 0.515, 18.288], [8.148, 5.653, 20.257], [5.829, 7.963, 19.265], [4.194, 7.185, 19.884], [4.086, 5.018, 16.759], [9.264, 7.372, 21.984], [3.97, 9.125, 23.935], [9.264, 0.372, 21.985], [1.162, 2.128, 23.989], [1.738, 9.105, 18.484], [5.173, 5.421, 19.396], [1.531, 5.693, 18.55], [6.736, 0.38, 22.176], [4.011, 3.874, 21.978], [1.483, 3.877, 22.174], [5.264, 7.377, 23.563], [10.65, 5.659, 20.077], [7.852, 9.128, 22.469], [2.598, 2.128, 22.461], [8.167, 9.193, 20.317], [6.41, 2.127, 23.99], [5.487, 6.382, 16.589], [10.731, 4.106, 18.164], [10.802, 0.035, 18.127], [5.263, 0.376, 23.562], [10.516, 3.876, 23.568], [10.195, 4.024, 16.183], [2.89, 0.356, 18.308], [1.485, 7.376, 22.175], [6.737, 7.379, 22.178], [4.051, 3.859, 19.918], [5.264, 3.877, 23.562], [6.41, 5.627, 23.99], [10.793, 9.072, 20.128], [6.865, 2.077, 18.546], [1.861, 8.921, 16.426], [7.85, 2.128, 22.468], [3.969, 2.125, 23.932], [3.971, 5.628, 23.933], [1.164, 5.626, 23.988], [10.516, 7.376, 23.568], [5.654, 3.67, 17.285], [9.578, 7.422, 19.867], [4.013, 7.373, 21.977], [5.348, 2.364, 19.852], [4.317, 4.375, 14.99], [9.261, 3.876, 21.985], [7.851, 5.628, 22.47], [6.41, 9.129, 23.99], [4.077, 0.55, 19.855], [8.22, 7.049, 15.151], [5.698, 0.241, 18.751], [3.027, 7.16, 18.283], [9.688, 8.574, 16.043], [8.231, 4.187, 15.569], [6.131, 9.675, 14.101], [2.942, 3.942, 18.234], [6.049, 7.602, 14.783], [6.691, 9.219, 16.502], [8.563, 5.432, 13.685], [0.791, 1.966, 13.508], [1.424, 2.008, 18.148], [0.476, 7.607, 14.124], [2.672, 3.575, 12.997], [3.92, 2.369, 10.921], [6.24, 3.263, 15.098], [2.776, 5.573, 20.353], [7.108, 5.718, 18.006], [2.102, 5.74, 14.038], [0.54, 2.322, 16.06], [0.126, 4.525, 14.348]]}, "notes_on_the_results": {"known_limit": "Where our DFT code holds a lanthanide's 4f shell in the core, it uses pslibrary's PAW files with an added f projector. That projector was set by agreement with VASP, so a repeat in VASP isn't wholly independent. "}, "run_times": ["melt and quench of 2 cells with the learned potential PET-MAD, 64 runs (164 atoms): 2,774 to 5,912 s each on 4 vCPUs (AMD EPYC, Intel Xeon).", "r²SCAN relaxation in our DFT code, 128 runs (164 atoms): 111 to 2,070 s each on 16 vCPUs (AMD EPYC, Intel Xeon).", "HSE06 single point in our DFT code, 4 runs (164 atoms): 469 to 1,177 s each on 16 vCPUs (AMD EPYC, Intel Xeon)."]}